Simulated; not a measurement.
{"formula": "Li2AgSn", "space_group": "Fm-3m", "property": "relaxed structure and formation energy", "method": {"name": "r²SCAN", "program": "dft", "known_error": "On alloys and other crystals with few anions or none in our tests, it missed measured formation enthalpies by 0.05 eV per atom and volumes by 1.5% on average. Its competing phases and elements may have used any of our builds. Put on one zero, their energies agreed within 0.13 meV per atom in nine of ten, but about one magnetic run in fifty ended in another state."}, "notes": ["A learned potential took the relaxation's first steps, and DFT finished it. No distortion of lower symmetry was looked for, except any that an order of spins or orbitals brings, so the crystal may be unstable against one.", "The values with spin–orbit coupling rest on a further run, with no atom moved. All the others leave it out.", "The hull is built from a list of measured and predicted phases of these elements, in the same method. Most of those were relaxed by a learned potential and then loosely by DFT, which in a few left the potential's cell as it was.", "In our tests the cohesive energies of 22 transition metals missed by 0.4 eV per atom on average, and a compound carries its elements' errors in proportion.", "The states at the Fermi level are averaged over about 0.1 eV.", "The formation energy is relative to bcc Li, fcc Ag and grey Sn.", "A real form can lie above another if it is made at high pressure or temperature. DFT can also misrank two forms, as r²SCAN puts rutile above anatase, and hcp Co above bcc.", "r²SCAN puts grey tin, the reference for Sn, about 0.1 eV per atom too far below white tin, the metal (against the real difference in Mehl et al., arXiv:2010.07168). So a metal's formation energy can be about 0.1 eV too high for each Sn atom, as our fit to measured intermetallics also finds, with a wide scatter. That changes its energy above the hull only where elemental Sn is a competing phase."], "values": {"formation_energy_eV_per_atom": -0.285, "energy_above_hull_meV_per_atom": 88, "cohesive_energy_eV_per_atom": 2.61, "band_gap_eV": 0.0, "states_at_fermi_level_per_eV_per_atom": 0.28, "unenhanced_sommerfeld_coefficient_mJ_per_K2_per_mol_of_atoms": 0.66, "density_g_per_cm3": 5.87, "volume_Å3_per_atom": 17.01, "magnetic_order": "none", "formation_energy_with_spin_orbit_eV_per_atom": -0.286, "band_gap_with_spin_orbit_eV": 0.0, "states_at_fermi_level_with_spin_orbit_per_eV_per_atom": 0.28, "dimensions_of_bonding": 3, "is_polar": false, "nearest_neighbours_Å": {"Li–Ag": 2.81, "Li–Sn": 2.81}, "neighbours": {"Li": "4 Ag at 2.81 Å, 4 Sn at 2.81 Å and 6 Li at 3.24 Å", "Ag": "8 Li at 2.81 Å and 6 Sn at 3.24 Å", "Sn": "8 Li at 2.81 Å and 6 Ag at 3.24 Å"}, "lowest_mixture_of_other_formulas": [{"formula": "Li5Ag2Sn2", "space_group": "P-3m1", "share_of_atoms": 0.562, "formation_energy_eV_per_atom": -0.366, "structure_is_by_analogy": true}, {"formula": "Li3Ag2Sn2", "space_group": "R-3m", "share_of_atoms": 0.438, "formation_energy_eV_per_atom": -0.318, "structure_is_from": "Alexandria"}], "energy_above_that_mixture_meV_per_atom": 60}, "measured": ["Measured: volume 17.68 Å³/atom (diffraction)."], "structure": {"cell": {"a": 6.48}, "sites": [["Li", "8c", 0.25, 0.25, 0.25], ["Ag", "4a", 0, 0, 0], ["Sn", "4b", 0.5, 0.5, 0.5]], "relaxed_in": "r²SCAN", "before_relaxation": {"source": "a calculated one from the Materials Project", "space_group": "Fm-3m", "cell": {"a": 6.54}, "sites": [["Li", "8c", 0.25, 0.25, 0.25], ["Ag", "4a", 0, 0, 0], ["Sn", "4b", 0.5, 0.5, 0.5]]}}, "notes_on_the_results": {"notes": ["The crystal lies 88 meV per atom above another structure of this formula, a measured one (COD 1509448) in space group F-43m. That structure has a formation energy of −0.373 eV per atom and 17.5 Å³ per atom, and is listed with 4 atoms in its primitive cell. On its own mesh of k-points, that structure's gap is zero in r²SCAN.", "The relaxed crystal is itself among the listed phases, one from the Materials Project, and the Materials Project or the COD lists a sample in its space group.", "No moments survive from a start with parallel spins."]}, "run_times": {"relaxation_and_ground_state": ["The learned potential PET-MAD, first guess at the structure, which DFT may not use (4 atoms): 10 s on 4 vCPUs (AMD EPYC).", "r²SCAN single point, 3 runs (4 atoms): from 5 s (8×8×8 k-mesh, light settings) to 7 s (8×8×8 k-mesh, spin-polarised, light settings) on 4 vCPUs (AMD EPYC), summing to 18 s.", "r²SCAN relaxation, 2 runs (4 atoms): 6 s (8×8×8 k-mesh, 4 steps) and 14 s (15×15×15 k-mesh, 5 steps) on 4 vCPUs (AMD EPYC).", "r²SCAN single point with band energies (4 atoms, 9×9×9 k-mesh, bands at 108 k-points): 7 s on 4 vCPUs (AMD EPYC).", "r²SCAN single point with density of states (4 atoms, 2,000 k-points): 10 s on 4 vCPUs (AMD EPYC).", "r²SCAN+SOC single point with density of states (4 atoms, 2,000 k-points): 7 s on 16 vCPUs (AMD EPYC).", "Together these used 6.2 vCPU-minutes."]}}